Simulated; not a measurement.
{"formula": "Bi3InS6", "space_group": "P2_1/m", "property": "effective masses", "method": {"name": "r²SCAN+rVV10 without spin–orbit coupling or phonons, as the bare bands' conductivity masses, averaged over each edge's carriers at 300 K", "program": "The DFT code and BoltzTraP2 26.3.1", "known_error": "Without spin–orbit coupling, masses in compounds of Tl, Pb, Bi, Po or At can be far off, and in our tests on two lead chalcogenides were about four times the measured ones or more."}, "notes": ["The layers lie in the ab plane.", "A carrier's mass is the harmonic mean over directions.", "The distance to the next band is the least at one k-point, among the states within 0.1 eV of the edge.", "Spin–orbit coupling on its heavy atoms can change the masses markedly.", "Coordinates of k are in the reciprocal axes of the conventional cell.", "The remaining notes are on the crystal's structure and ground state.", "Without spin–orbit coupling, the gap in r²SCAN+rVV10 of a compound of Pb, Bi or Po can be far wider than the real one, as it is in PbTe and Bi₂Te₃.", "With spin–orbit coupling a gap in r²SCAN+rVV10 is usually too narrow, so it needn't be nearer the real one than the gap without."], "caution": "The crystal's structure or ground state is in some doubt; see the notes after the results.", "values": {"electron_mass_mₑ": 0.51, "electron_masses_by_direction_mₑ": {"along b": 0.34, "at 8° from the normal to the ab plane": 0.59, "at 8° from a": 0.76}, "electron_mass_within_layers_mₑ": 0.47, "electron_density_of_states_mass_mₑ": 0.51, "effective_density_of_conduction_states_at_300_K_per_cm3": 9.1e+18, "conduction_bottom_at": "Γ", "distance_to_the_next_conduction_band_eV": 0.2, "hole_mass_mₑ": 0.57, "hole_masses_by_direction_mₑ": {"along b": 0.38, "along c": 0.44, "normal to the bc plane": 2.8}, "hole_mass_within_layers_mₑ": 0.67, "hole_density_of_states_mass_mₑ": 0.75, "effective_density_of_valence_states_at_300_K_per_cm3": 1.6e+19, "valence_top_at": "zone-boundary point k = (0.5, 0, 0)", "distance_to_the_next_valence_band_eV": 0.84}, "structure": {"cell": {"a": 9.125, "b": 3.938, "c": 13.692, "beta": 87.48}, "sites": [["Bi", "2e", -0.0026, 0.25, 0.1544], ["Bi", "2e", 0.4789, 0.25, 0.7119], ["Bi", "2e", 0.818, 0.25, 0.4685], ["In", "2e", 0.6648, 0.25, 0.9588], ["S", "2e", 0.0901, 0.25, 0.4067], ["S", "2e", 0.157, 0.25, 0.9815], ["S", "2e", 0.1956, 0.25, 0.6901], ["S", "2e", 0.4996, 0.25, 0.1108], ["S", "2e", 0.4651, 0.25, 0.4093], ["S", "2e", 0.8196, 0.25, 0.7988]], "relaxed_in": "r²SCAN+rVV10", "starting_structure": "a calculated one from the Alexandria database"}, "ground_state": {"method": "r²SCAN+rVV10", "program": "dft", "energy_above_hull_meV_per_atom": 29, "magnetic_order": "none"}, "notes_on_the_results": {"notes": ["The remaining notes are on the crystal's structure and ground state.", "The crystal's relaxation moved far from the starting structure."]}, "run_times": {"this_property": ["r²SCAN+rVV10 single point with band energies, 6 runs (20 atoms, 20 k-points): from 13 s (bands at 39 k-points) to 34 s (bands at 320 k-points) on 16 vCPUs (AMD EPYC), summing to 2.6 min.", "BoltzTraP2, band interpolation and Boltzmann transport (20 atoms, 4 bands, 598 irreducible k-points): 19 s on 4 vCPUs (AMD EPYC).", "Together these used 42 vCPU-minutes."]}}